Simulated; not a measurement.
{"film": "amorphous Ga–Zn oxide (Ga:Zn = 1:1)", "defect": "one added H", "method": "Plane-wave PAW DFT in VASP 6.6.1, with the potentials In_d, Ga_d_GW, Zn, O and H, at 450 eV, in a periodic amorphous cell of about 72 metal atoms, made self-consistent at the one k-point (¼, ¼, ¼). Each run begins with a rough one in PBEsol, which in a charged cell gives a BRMIX warning, as it starts from neutral atoms. Every run is a single point at a structure that r²SCAN relaxed in our DFT code, in a cell that a learned potential had quenched. A defect's structure is a minimum from a search about one site. It needn't be the lowest there, nor its charge the stable one. The cell has one defect for about 100 O, and a uniform background cancels any charge. Its O are matched to the perfect film's by the least movement, which also names any vacant site, and a distance from the defect is from the nearest of that site and its H. r²SCAN and LAK are meta-GGAs, and HSE06 is a screened hybrid. A shift is a core electron's binding energy, as XPS sees it, less its element's mean in the perfect cell. An initial-state shift has no hole, and is that of the depth of r²SCAN's 1s level, for the metals too. A shift with the hole comes from the cost in total energy of taking an electron from one atom's O 1s, In 3d, Ga 2p or Zn 2p shell and out of the cell, while the valence electrons relax, without spin, and the atoms and the other core electrons are held. That cost less the 1s level's depth is set against its mean over eight O, or two atoms of that metal, drawn at random from the perfect cell, and the difference is added to the initial-state shift. A defect's cell is aligned with the perfect one on the levels of the half of the atoms that lie furthest from the defect. The atoms described are any hydroxyl's O, the nearest metal to any H on metal and, where electrons are trapped, the nearby metal or pair of metals whose spheres gain most s electrons in r²SCAN. Beside an H, those must also match the metals that hold the electrons in our DFT code. If that leaves no O or no metal, the most changed one is added, which is that within 4 Å whose 1s level the defect moves most, up or down. In, Ga and Zn count as bonded to O within 2.65, 2.35 and 2.5 Å, and to H within 2.45, 2.2 and 2.25, and H to O within 1.3.", "film's_making": "The film is modelled by 8 cubic, periodic and stoichiometric cells of 162 atoms, with no surface and no hydrogen of their own. A learned potential cooled each from a melt, at 10 K/ps from 1,900 to 700 K, at no pressure. r²SCAN relaxed the cells to zero pressure, though a cube keeps a shear stress of about 1 GPa, and aged them: it put a vacancy (neutral, and +2) or a proton at each O, or a hydride beside each metal atom, relaxed, undid that and relaxed again, and kept any form that was over 0.04 eV lower with no O–O or metal–metal bond. A wider search can still find lower ones. A sputtered or ALD film isn't made so, and its structure may differ.", "known_errors": "An initial-state shift can have the wrong sign beside a defect: in our first 450 or so defects, r²SCAN's hole added 0.4 to 1.0 eV at a hydroxyl, and took 0.3 to 1.0 eV from a metal with trapped electrons, 0.2 ± 0.1 from a hydride's metal and 0.1 ± 0.2 from an O beside a vacancy. Beside a charged defect that was alone, with no free carriers, the shifts would be roughly 0.2 eV higher for each positive charge and lower for each negative one, which can be 100% of them, and that isn't added. The few drawn atoms leave the zero of the shifts with a hole unsure by about 0.04 eV, or 8% of a shift of 0.5 eV. In five defects' cells, a cutoff of 600 eV or four k-points moved r²SCAN's shifts by at most 0.01 eV, or 2% of their mean size. Between gases, such shifts were within about 5% of those of PySCF with all electrons, though each metal had only two or three gases. No larger cell was tried, and no second code has repeated a film.", "lab_check": "Against hydroxyls' measured O 1s shifts in eight crystalline hydroxides and oxyhydroxides, r²SCAN's were 14% (0.16 eV) off on average, mostly too small, which passes our bar of 25%. LAK's and HSE06's were 12% off. In amorphous InGaZnO₄, ZnGa₂O₄ and ZnAl₂O₄, seven separations of O 1s from a metal's line, less the same in that metal's own oxide, were 92% (0.23 eV) off in r²SCAN, which misses that bar, though the sources themselves scatter by 0.1 to 0.3 eV. The shifts of metal–metal bonds in GaSe and InSe had the right sign and were 33% too small, but are too few for a test. No shift at a vacancy or a hydride was checked.", "series": "XPS shifts: added H atoms in amorphous Ga–Zn oxide (Ga:Zn = 1:1)", "cell": {"name": "cell 5, site 148", "atoms_with_no_defect": "Ga36 Zn36 O90", "side_Å": 12.7, "film's_density_g/cm³": 5.17}, "charge": "+1", "hydrogen_is": "a hydroxyl", "atoms_within_4_Å_of_the_defect_or_described_below,_by_their_numbers_in_this_cell,_xyz_in_Å": "H 162: 0.00 0.00 0.00; O 108: -0.07 0.31 0.94; O 133: 0.54 -0.57 -1.50; Zn 53: 1.75 0.90 0.99; Zn 36: -1.77 1.27 1.29; Ga 17: -0.74 0.16 -2.54; Zn 48: 0.28 -2.51 -0.95; O 148: 0.41 -2.54 1.05; Ga 4: -0.72 -1.59 2.16; Zn 67: 2.48 -0.40 -1.37; O 139: -2.35 -0.82 1.43; O 151: -2.43 -0.29 -1.73; O 110: 1.85 2.33 -0.37; O 78: 2.97 -0.77 0.48; Ga 1: -2.74 -1.54 -0.36; O 75: -2.60 2.20 -0.17; O 161: -1.67 -2.88 -0.95; O 152: 0.15 -0.71 3.54; O 121: -0.88 1.86 -3.18; O 113: -1.48 1.83 3.17", "about_this_form": ["The film doesn't go back once this defect is undone, so its changes include a lasting rearrangement."], "atoms": [{"line": "O 1s of atom 108", "is": "a hydroxyl's O", "neighbours_(and_how_many_O_each_metal_has)": "Zn at 1.91 Å (4 O), Zn at 1.99 Å (4 O), Ga at 2.35 Å (5 O); H at 0.993 Å", "from_the_defect_Å": 0.99, "in_the_perfect_film": "Zn at 1.86 Å (3 O), Ga at 1.87 Å (4 O), Zn at 1.92 Å (4 O)", "moved_from_there_Å": 0.77, "initial-state_shift_in_r²SCAN_eV": 0.56, "of_which_the_change_from_the_perfect_film_eV": 0.85, "shift_with_the_hole_eV": {"r²SCAN": 1.04, "LAK": 1.13, "HSE06": 1.05}}, {"line": "Zn 2p of atom 53", "is": "the most changed metal within 4 Å", "neighbours": "O at 1.91, 1.94, 1.98 and 2.14 Å; nearest metal Ga at 2.76 Å", "from_the_defect_Å": 2.2, "in_the_perfect_film": "O at 1.86, 1.94 and 1.99 Å; nearest metal Zn at 2.90 Å", "moved_from_there_Å": 0.29, "initial-state_shift_in_r²SCAN_eV": 0.23, "of_which_the_change_from_the_perfect_film_eV": -0.46, "shift_with_the_hole_eV": {"r²SCAN": 0.25, "LAK": 0.25, "HSE06": 0.25}}], "other_atoms_within_4_Å": {"columns": "the atom (and its neighbours), its distance from the defect in Å, its initial-state shift in r²SCAN, and the change in that from the perfect film, in eV", "rows": ["O 133 (GaZn2) 1.69 0.29 0.79", "Zn 36 (4 O) 2.53 0.43 0.30", "Ga 17 (4 O) 2.65 0.24 0.42", "Zn 48 (4 O) 2.70 0.06 0.21", "O 148 (Ga2Zn) 2.78 0.23 0.00", "Ga 4 (5 O, was 4 O) 2.78 0.30 -0.08", "Zn 67 (4 O) 2.86 -0.03 0.16", "O 139 (Ga3Zn) 2.87 1.15 -0.10", "O 151 (Ga2Zn2) 2.99 0.58 0.15", "O 110 (GaZn2) 3.00 -0.20 0.04", "O 78 (Ga2Zn2, was Ga2Zn) 3.11 -0.42 -0.10", "Ga 1 (4 O) 3.17 0.40 0.04", "O 75 (GaZn2) 3.41 0.10 0.16", "O 161 (Ga2Zn) 3.46 0.25 0.04", "O 152 (Ga2Zn) 3.61 0.23 -0.14", "O 121 (GaZn2) 3.78 -0.29 0.01", "O 113 (GaZn3) 3.95 0.30 0.04"]}, "initial-state_shifts_in_r²SCAN_of_the_cell's_89_O_other_than_a_hydroxyl's": {"mean_change_from_the_perfect_film_of_the_11_within_4_Å_eV": 0.08, "greatest_eV": {"here": 1.15, "at_the_same_sites_in_the_perfect_film": 1.25}, "number_over_+0.8_eV": {"here": 2, "at_the_same_sites_in_the_perfect_film": 1}}, "rough_addition_to_the_shifts_beside_the_defect_if_it_were_alone,_with_no_background_or_free_carriers,_as_a_point_charge_in_the_film's_calculated_static_permittivity_eV": 0.24, "mean_seconds_for_one_hole_on_16_vCPUs,_with_the_last_two_starting_from_r²SCAN's_orbitals": {"the start in PBEsol": 259, "r²SCAN": 318, "LAK": 364, "HSE06": 3032}, "run_times": ["r²SCAN ground state, with core levels and field gradients, in VASP, 2 runs (162 to 163 atoms): 617 to 818 s each on 16 vCPUs (AMD EPYC, Intel Xeon).", "single points with a core hole in r²SCAN, then LAK, then HSE06, in VASP, 2 runs (163 atoms): 3,424 to 4,527 s each on 16 vCPUs (AMD EPYC).", "LAK ground state, with core levels and field gradients, in VASP (163 atoms): 599 s on 16 vCPUs (AMD EPYC).", "HSE06 ground state, with core levels and field gradients, in VASP (163 atoms): 2,286 s on 16 vCPUs (AMD EPYC)."]}